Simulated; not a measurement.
{"material": "amorphous B₄₅N₄₀H₁₅ at 2.411 g/cm³", "nominal_atomic_percent": {"B": 45.0, "H": 15.0, "N": 40.0}, "how_its_cells_were_made": "Learned potentials (NEPs) cooled 6 melts of about 112 atoms (starting temperature 4000 K) at 8.8 to 140 K/ps, at the stated density. Of several coolings of each, the amorphous one of lowest energy was annealed by the learned potential PET-MAD. The amorphous ones were 5 from NEP89. VASP, in r²SCAN+rVV10 without spin, then relaxed each glass's atoms at 0 K. Springs hindered gas molecules from forming while it was hot. The density is an input. So fast a quench leaves far more dangling bonds than a real film has, and the composition may really crystallise or unmix.", "remarks": ["Some of these results are doubtful; see the notes after them."], "cell": "Number 3 of 5. One cell's values scatter about the glass's.", "atoms_in_the_cell": {"B": 50, "H": 17, "N": 45}, "structure": {"method": "A learned potential's quench, last relaxed in r²SCAN+rVV10 by our DFT code.", "cubic_cell_side_angstrom": 9.353, "positions_angstrom": {"B": [[8.86, 1.77, 8.26], [2.35, 1.17, 5.3], [6.04, 9.12, 0.99], [5.52, 6.77, 2.22], [2.54, 5.67, 3.19], [2.85, 3.28, 4.18], [2.44, 7.82, 8.09], [7.88, 5.4, 3.38], [6.6, 7.38, 7.17], [4.22, 8.86, 2.54], [0.66, 6.83, 3.18], [7.65, 2.83, 2.79], [2.0, 6.52, 4.51], [8.27, 5.1, 8.44], [3.57, 3.23, 8.82], [5.58, 2.73, 4.48], [8.68, 9.23, 3.49], [3.93, 2.68, 6.4], [8.1, 3.3, 8.61], [1.75, 1.97, 0.25], [4.46, 4.85, 5.0], [5.94, 4.8, 3.04], [0.39, 8.9, 5.07], [0.79, 5.26, 6.8], [2.15, 3.8, 1.88], [7.97, 5.82, 5.99], [2.06, 6.14, 1.69], [6.24, 0.56, 3.35], [7.02, 2.01, 0.51], [2.09, 4.49, 5.8], [1.14, 9.24, 9.21], [7.01, 7.02, 0.0], [6.58, 4.64, 0.98], [1.6, 2.66, 7.22], [2.8, 9.06, 0.73], [5.89, 3.22, 8.02], [2.49, 7.97, 5.5], [7.25, 3.51, 7.07], [9.14, 7.56, 7.57], [1.37, 4.42, 9.04], [4.65, 7.22, 9.05], [8.99, 1.15, 1.38], [3.63, 6.86, 4.05], [4.33, 7.05, 6.59], [1.06, 8.63, 1.56], [8.54, 3.63, 4.97], [2.5, 1.44, 2.61], [6.1, 6.63, 4.8], [8.26, 1.36, 6.03], [7.42, 0.01, 8.26]], "H": [[5.9, 9.31, 4.36], [2.96, 0.84, 8.19], [7.21, 1.82, 4.52], [4.37, 5.05, 1.4], [9.11, 8.03, 6.42], [7.42, 9.18, 3.18], [0.54, 1.95, 7.42], [0.14, 2.15, 3.79], [4.54, 6.03, 9.15], [0.2, 3.71, 3.17], [5.32, 1.17, 5.81], [3.99, 3.3, 0.57], [8.89, 6.01, 1.72], [9.04, 4.38, 0.91], [6.78, 4.62, 6.74], [1.55, 5.32, 8.11], [8.45, 7.43, 4.51]], "N": [[5.33, 4.12, 4.17], [1.6, 5.8, 5.7], [4.66, 6.36, 5.23], [7.19, 4.24, 2.45], [3.39, 3.97, 5.47], [0.12, 0.19, 2.28], [6.71, 0.59, 0.01], [7.93, 2.03, 1.61], [6.51, 3.32, 0.07], [8.13, 0.81, 7.36], [0.28, 1.17, 0.05], [2.06, 3.12, 8.61], [2.66, 1.84, 6.52], [7.02, 6.92, 5.87], [1.01, 8.09, 8.26], [8.98, 3.03, 3.67], [1.05, 3.8, 6.44], [7.63, 7.86, 8.2], [1.77, 9.16, 5.27], [4.47, 3.13, 7.76], [5.28, 7.33, 7.59], [3.05, 7.6, 6.76], [8.78, 0.6, 4.91], [1.25, 7.32, 1.88], [8.21, 5.01, 4.84], [8.88, 5.91, 7.26], [4.37, 7.5, 2.94], [9.07, 5.79, 2.7], [5.93, 7.62, 0.83], [6.63, 2.0, 3.69], [1.98, 2.4, 1.65], [1.99, 4.9, 0.93], [7.93, 2.78, 5.94], [4.99, 2.09, 5.55], [9.24, 7.88, 4.07], [9.2, 4.25, 9.26], [3.34, 7.92, 9.26], [5.43, 0.28, 2.17], [7.26, 5.66, 0.03], [2.53, 0.79, 9.12], [6.52, 6.31, 3.45], [2.6, 1.87, 4.04], [3.0, 0.16, 2.19], [5.29, 5.28, 1.73], [2.53, 4.22, 3.2]]}}, "density": {"method": "It's an input.", "g_per_cm3": 2.41}, "pressure": {"method": "The static pressure at that density, in r²SCAN+rVV10 by our DFT code.", "known_error": "It was within 1.5 GPa of VASP's in 19 films. It depends on the quench, and isn't a prediction of a deposited film's stress.", "gpa": 5.3}, "thermal_conductivity": {"method": "Calculated by the harmonic theory of Allen and Feldman, in r²SCAN+rVV10 without spin, by our plane-wave PAW DFT code. That relaxed the cell's atoms again at its volume, to 0.003 eV/Å, and found its force constants by perturbation theory, at 500 eV and the k-point (¼, ¼, ¼). They were interpolated to 4×4×4 wavevectors, with the long-ranged forces of the Born charges. A mode's diffusivity sums its couplings to the others by the heat flux, and we gave that sum's delta function a Gaussian's standard deviation of 2.4 meV, which is four spacings of the lower half of the modes. The modes have Bose–Einstein statistics, and the structure is frozen at every temperature. Anharmonicity, the long free paths of sound waves, any electrons' heat and a film's interfaces are left out.", "known_error": "It failed its check, and can read far too low. For 17 films of silicon nitride, silicon and carbon at room temperature, it gave a median 0.7 of the measured value, and 0.4 to 1.0 for eight in ten. It told them apart no better than one constant does. Hydrogenated silicon came out at a third of the measured value, and a bulk diamond-like carbon at under a tenth. Three carbon films read 0.8 to 1.5 at room temperature, and 0.4 to 0.9 at 100 K.", "cautions": ["Some of these results are doubtful; see the notes after them."], "at_300_k_w_per_m_k": 1.5, "along_x_y_and_z_at_300_k_w_per_m_k": [1.31, 1.51, 1.69], "by_temperature_w_per_m_k": {"100 K": 0.403, "150 K": 0.717, "200 K": 1.02, "250 K": 1.28, "300 K": 1.5, "400 K": 1.84, "500 K": 2.07, "600 K": 2.23}, "notes_on_the_results": {"cautions": ["In this cell, halving or doubling the Gaussian changes the value at 100 K by 17%."]}}, "dielectric_response": {"method": "Perturbation theory in r²SCAN+rVV10 by our DFT code, on a shifted 2×2×2 mesh, with the ions' part from the harmonic modes at Γ. One soft mode can dominate that part in a cell.", "known_error": "These weren't checked against measurements, and defect levels in a quenched cell's gap can inflate them. In 16 cells the electronic constant was a median 7% above that of a method in VASP, and the static one 11%.", "electronic_dielectric_constant": 4.61, "static_dielectric_constant": 8.1, "mean_born_charges_e": {"B": 1.9, "H": -0.05, "N": -2.09}}, "notes_on_the_results": {"remarks": ["1 of the 6 melts ended with crystallites or stacked layers, and is left out."]}, "run_times": ["r²SCAN+rVV10 relaxation, perturbation theory with a field and Allen–Feldman sums in our DFT code (112 atoms): 451 s on 16 vCPUs (AMD EPYC)."]}